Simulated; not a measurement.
{"formula": "Ga3AlP4", "space_group": "I-42m", "property": "infrared spectrum", "method": {"name": "r²SCAN, from the harmonic vibrations at Γ and the Born charges", "program": "dft", "known_error": "In our tests of r²SCAN on 200 measured infrared and Raman lines of 41 crystals, half of the frequencies were within 1.6% and nine in ten within 7%, soft ones worst, but no intensity was compared with a measurement."}, "notes": ["By symmetry, the optical modes are 2A1 + 2B1, seen in Raman spectra alone; 4B2 + 6E, seen in both Raman and infrared spectra; and A2, seen in neither.", "The lines are at their harmonic, transverse frequencies. Stability away from Γ wasn't calculated. Only some are described one by one, mostly the strongest. Intensities are areas, averaged over directions and for a mole of the formula as it's written. A relative one has the largest as 100. Brackets give the direction of the field that is absorbed. Only the main shares of the kinetic energy are given. A line with no motion named may still stretch bonds.", "The remaining notes are on the crystal's structure and ground state.", "The gap in r²SCAN is typically 20 to 30% too narrow, by our tests."], "caution": "Some of these results are doubtful; see the notes after them.", "values": {"infrared_active_lines": 10, "strongest_line_cm-1": 429, "its_intensity_km_per_mol": 980, "total_intensity_km_per_mol": 2906, "highest_polar_longitudinal_frequency_cm-1": 463, "lines": [{"frequency_cm-1": 115, "symmetry": "E (⊥ c)", "relative_intensity": 0, "raman_active": true, "kinetic_energy": "Ga 73%, P 21%"}, {"frequency_cm-1": 250, "symmetry": "E (⊥ c)", "relative_intensity": 4, "raman_active": true, "kinetic_energy": "Ga 57%, Al 25%, P 18%"}, {"frequency_cm-1": 285, "symmetry": "B2 (∥ c)", "relative_intensity": 5, "raman_active": true, "kinetic_energy": "Ga 62%, Al 21%, P 17%"}, {"frequency_cm-1": 353, "symmetry": "E (⊥ c)", "relative_intensity": 85, "raman_active": true, "kinetic_energy": "P 75%, Ga 25%", "motion": "stretches Ga–P"}, {"frequency_cm-1": 356, "symmetry": "E (⊥ c)", "relative_intensity": 9, "raman_active": true, "kinetic_energy": "P 82%, Ga 18%", "motion": "stretches Ga–P"}, {"frequency_cm-1": 369, "symmetry": "B2 (∥ c)", "relative_intensity": 58, "raman_active": true, "kinetic_energy": "P 75%, Ga 22%", "motion": "stretches Ga–P"}, {"frequency_cm-1": 429, "symmetry": "E (⊥ c)", "relative_intensity": 100, "raman_active": true, "kinetic_energy": "Al 51%, P 48%", "motion": "stretches Al–P"}, {"frequency_cm-1": 445, "symmetry": "B2 (∥ c)", "relative_intensity": 35, "raman_active": true, "kinetic_energy": "P 53%, Al 47%", "motion": "stretches Al–P"}], "all_absorbing_lines_cm-1": [115, 152, 161, 250, 285, 353, 356, 369, 429, 445], "their_relative_intensities": [0, 0, 0, 4, 5, 85, 9, 58, 100, 35]}, "structure": {"cell": {"a": 5.459, "c": 10.918}, "sites": [["Ga", "2a", 0, 0, 0], ["Ga", "4d", 0, 0.5, 0.25], ["Al", "2b", 0, 0, 0.5], ["P", "8i", 0.2502, 0.2502, 0.375]], "relaxed_in": "r²SCAN", "starting_structure": "a calculated one from the Alexandria database"}, "ground_state": {"method": "r²SCAN", "program": "dft", "energy_above_hull_meV_per_atom": 3, "magnetic_order": "none"}, "notes_on_the_results": {"notes": ["The second strongest line, at 353 cm⁻¹, is 85% as strong as the strongest, so a small error could make them change places.", "The Born charges, as means over directions and each element's atoms, are 2.18 for Ga, 2.17 for Al and −2.18 for P."]}, "run_times": {"this_property": ["r²SCAN DFPT Γ-point phonons, permittivity and Born charges with their ground state (8 atoms, 5×5×5 k-mesh, 6×6×6 k-mesh for the field's response in a reduced basis): 2.1 min on 16 vCPUs (AMD EPYC)."]}}